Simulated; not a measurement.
{"formula": "BiAs3S6", "space_group": "P2_1/m", "property": "Seebeck coefficient against doping and temperature", "of": {"carriers": "electrons"}, "method": {"name": "Boltzmann equation at a constant relaxation time, on r²SCAN's bands with spin–orbit coupling and without rVV10", "program": "The DFT code and BoltzTraP2 26.3.1", "known_error": "In our tests on 18 doped crystals with gaps under 1 eV in r²SCAN, it missed 76 measured coefficients by 24 μV/K in the median, and nine in ten by under 100. Our checks add no k-points between the lines that a note describes, so a value can occasionally be off by several times what they show, above all where many bands cross near an edge, as in a supercell."}, "notes": ["Each mass is that of one parabolic band with as many electrons and the same conductivity or Seebeck coefficient. Those are of the electrons alone, and count the undoped crystal's own among them.", "While one sign of carrier conducts, the coefficient depends on how the relaxation time changes with energy, and not on its length. The second set of values has scattering in proportion to the density of states, which in doped crystals missed measurements by more, nearly always falling short, and sometimes had the wrong sign.", "The highest power factor is sought among the dopings of 10¹⁷ to 10²¹ per cm³ that give the coefficient the carriers' own sign, and leave the Fermi level within 0.5 eV of the gap.", "Doping only moves the Fermi level in the static crystal's bands, which is crude at 10²¹ per cm³. Phonon drag and polarons are left out, and whether the crystal can be so doped or so heated isn't calculated."], "caution": "Some of these results are doubtful; see the notes after them.", "values": {"net_doping_per_cm3": [1e+18, 1e+19, 1e+20, 1e+21], "seebeck_coefficient_microvolt_per_K": {"300 K": [-497, -300, -113, -32], "600 K": [-568, -371, -178, -59], "900 K": [-402, -416, -228, -83]}, "seebeck_coefficient_with_scattering_by_density_of_states_microvolt_per_K": {"300 K": [-454, -260, -87, 13], "600 K": [-536, -339, -150, 4], "900 K": [-476, -382, -190, -16]}, "seebeck_coefficient_by_axis_microvolt_per_K": {"best conducting": {"300 K": [-506, -309, -123, -28], "600 K": [-579, -382, -189, -51], "900 K": [-448, -424, -234, -76]}, "second": {"300 K": [-474, -276, -81, -41], "600 K": [-530, -332, -134, -84], "900 K": [-368, -380, -192, -101]}, "third": {"300 K": [-500, -303, -107, -116], "600 K": [-558, -366, -173, -165], "900 K": [150, -407, -264, -170]}}, "conductivity_over_relaxation_time_1e18_per_ohm_m_s": {"300 K": [0.061, 0.6, 5.1, 25], "600 K": [0.045, 0.45, 4.0, 24], "900 K": [0.063, 0.36, 3.3, 21]}, "conductivity_over_relaxation_time_by_axis_1e18_per_ohm_m_s": {"best conducting": {"300 K": [0.13, 1.3, 11, 65], "600 K": [0.1, 1.0, 9.5, 60], "900 K": [0.15, 0.86, 8.1, 53]}, "second": {"300 K": [0.051, 0.49, 3.6, 8.9], "600 K": [0.029, 0.29, 2.3, 8.4], "900 K": [0.034, 0.19, 1.6, 8.1]}, "third": {"300 K": [0.0047, 0.046, 0.4, 1.8], "600 K": [0.0033, 0.033, 0.29, 2.3], "900 K": [0.01, 0.028, 0.26, 2.6]}}, "undoped_seebeck_coefficient_microvolt_per_K": {"600 K": -294, "900 K": -209}, "undoped_seebeck_coefficient_with_scattering_by_density_of_states_microvolt_per_K": {"600 K": -575, "900 K": -408}, "undoped_seebeck_coefficient_by_axis_microvolt_per_K": {"best conducting": {"600 K": -403, "900 K": -290}, "second": {"600 K": -216, "900 K": -114}, "third": {"600 K": 404, "900 K": 291}}, "undoped_conductivity_over_relaxation_time_1e18_per_ohm_m_s": {"600 K": 0.0017, "900 K": 0.047}, "undoped_conductivity_over_relaxation_time_by_axis_1e18_per_ohm_m_s": {"best conducting": {"600 K": 0.0036, "900 K": 0.1}, "second": {"600 K": 0.0011, "900 K": 0.026}, "third": {"600 K": 0.00044, "900 K": 0.012}}, "undoped_carriers_of_each_sign_per_cm3": {"600 K": 2.6e+16, "900 K": 8.9e+17}, "fermi_level_above_the_conduction_band_bottom_eV": {"300 K": [-0.09, -0.03, 0.05, 0.31], "600 K": [-0.24, -0.12, 0.02, 0.29], "900 K": [-0.37, -0.22, -0.03, 0.26]}, "conductivity_mass_in_electron_masses": {"300 K": [0.46, 0.47, 0.55, 1.1], "600 K": [0.62, 0.63, 0.7, 1.2], "900 K": [0.79, 0.79, 0.85, 1.3]}, "seebeck_mass_in_electron_masses": {"300 K": [1.0, 1.0, 0.9, 1.1], "600 K": [0.9, 0.89, 0.85, 0.99], "900 K": [0.88, 0.88, 0.87, 0.96]}, "highest_power_factor_over_relaxation_time_1e10_W_per_m_K2_s": {"300 K": 7.8, "600 K": 13, "900 K": 19}, "doping_at_that_power_factor_per_cm3": {"300 K": 4e+19, "600 K": 1e+20, "900 K": 2e+20}, "seebeck_coefficient_at_that_power_factor_microvolt_per_K": {"300 K": -176, "600 K": -178, "900 K": -169}, "gap_of_these_bands_eV": 0.9}, "structure": {"cell": {"a": 11.305, "b": 3.684, "c": 11.521, "beta": 108.84}, "sites": [["Bi", "2e", 0.1751, 0.25, 0.0098], ["As", "2e", 0.3634, 0.25, 0.4468], ["As", "2e", 0.6052, 0.25, 0.1347], ["As", "2e", 0.9177, 0.25, 0.6611], ["S", "2e", 0.1402, 0.25, 0.4805], ["S", "2e", 0.2471, 0.25, 0.8016], ["S", "2e", 0.5612, 0.25, 0.4012], ["S", "2e", 0.603, 0.25, 0.9392], ["S", "2e", 0.7458, 0.25, 0.7227], ["S", "2e", 0.9775, 0.25, 0.1246]], "relaxed_in": "r²SCAN+rVV10", "starting_structure": "a calculated one from the Alexandria database"}, "ground_state": {"method": "r²SCAN+rVV10", "program": "dft", "energy_above_hull_meV_per_atom": 59, "magnetic_order": "none"}, "notes_on_the_results": {"notes": ["The undoped crystal's own electrons and holes change the coefficient by 10 μV/K or more up to 10¹⁸ per cm³ at 900 K, and the second set's often at heavier doping and lower temperature too. Those values hang on the gap, and on giving electrons and holes the same relaxation time. r²SCAN usually makes a gap too narrow. HSE06 gives these bands a gap of 1.26 eV.", "The bands have a gap of 0.90 eV, against a gap of 1.00 eV without spin–orbit coupling.", "Within 0.3 eV of their bottom, the conduction bands have minima at a point near k = (0.22, 0, −0.06) (2 valleys) and at Γ (one valley, 0.19 eV higher). Here k is in the reciprocal axes of the conventional cell. Valleys with a barrier of under 15 meV between them count as one. Where two bands cross, the interpolation can make the crossing look like a valley.", "The sums count the calculated bands' states within 1.2 eV of the band edges, with BoltzTraP2's limit on the Fermi function's argument (fd._FD_XMAX) set to 60. For the second set, our script finds the mean squared velocity at each energy in bins of 0.005 meV, on up to eight randomly shifted k-meshes.", "BoltzTraP2 interpolated the bands from 605 k-points that symmetry leaves distinct, and misses further points near the edges by about 1 meV. The crystal's lattice planes lie up to 10.9 Å apart, so each k-point near a band edge was put on a line of 12 across the zone, at right angles to those planes. As a check, the sums were repeated with lines of half as many, and with a Fourier series that is smoother from one line to the next, each time with other random shifts. That changes the given tables of Seebeck coefficients and conductivities by 2% or less, with a coefficient's size taken as at least 86 μV/K and at most 500.", "The undoped values hang on the gap, and the coefficient above all on the assumption that electrons and holes have the same relaxation time. At 600 K they hold only for a perfect crystal, since a real one's defects can outnumber so few carriers. At 300 K so few carriers cross the gap that they aren't given.", "The values without an axis are for grains of all orientations side by side. In so low a symmetry the axes are the conductivity's principal ones, which are found anew at each doping and temperature. It can conduct under 5% as well along the third as it does at best, so the coefficient there is of little use, and a few carriers of the other sign can set it.", "The remaining notes are on the crystal's structure and ground state.", "Spin–orbit coupling narrows the gap in r²SCAN+rVV10 little, if at all. In our tests on such compounds of Pb, Bi or Po, that gap was typically 20 to 30% narrower than HSE06's, which may itself be too wide."]}, "run_times": {"this_property": ["r²SCAN single point (20 atoms, 24 k-points): 9 s on 4 vCPUs (AMD EPYC).", "r²SCAN single point (20 atoms, 90 k-points): 8 s on 16 vCPUs (AMD EPYC).", "r²SCAN single point with band energies, 2 runs (20 atoms, 24 k-points): 8 s (bands at 20 k-points) and 13 s (bands at 59 k-points) on 16 vCPUs (AMD EPYC).", "r²SCAN+SOC single point with band energies, 4 runs (20 atoms, 24 k-points): from 25 s (bands at 30 k-points) to 98 s (bands at 127 k-points) on 16 vCPUs (AMD EPYC), summing to 4.6 min.", "r²SCAN+SOC single point with band energies, 2 runs (20 atoms, 24 k-points): 91 s (bands at 115 k-points) and 2.9 min (bands at 116 k-points) on 16 vCPUs (Intel Xeon).", "BoltzTraP2, band interpolation and Boltzmann transport, 3 runs (20 atoms, 14 bands): from 11 s to 12 s (both of those: 605 irreducible k-points) on 4 vCPUs (AMD EPYC), summing to 34 s.", "BoltzTraP2, band interpolation and search for valleys (20 atoms, 14 bands, 380 irreducible k-points): 2 s on 4 vCPUs (Intel Xeon).", "Together these used 2.6 vCPU-hours."]}}